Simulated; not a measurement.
{"material": "amorphous Si₃N₄ on monolayer MoS₂", "family": "amorphous insulators on monolayer channels", "design": {"channel": "MoS2", "host": "Si", "guest": null, "share": 0.3, "nitrogen": 1}, "what": "one periodic stack of amorphous Si₃N₄ and monolayer MoS₂, with two interfaces", "formula": "Mo12H8N88S24Si64", "method": "A stack is periodic, with one perfect trigonal prismatic sheet of 12 formula units between the two faces of a film of the insulator. The film was melted and quenched alone by the learned potential PET-MAD, with every mass set to 25 u, and four hydrogens on each face, which extra anions balance (two H₂O in an oxide). Restraints kept it within 21 Å, the anions apart, and each hydrogen on an anion near its face. That potential, with D3's dispersion, laid the sheet on the film and set the stack's height. Then r²SCAN+rVV10 relaxed its atoms for up to about eight steps at Γ, and r²SCAN at one other k-point lined up the sheet and the film's middle by the potentials at their atoms. The insulator's edges are medians over 4 cells of the glass alone, which PET-MAD quenched and r²SCAN relaxed. They are from PBE0 with 1/ε∞ of exact exchange, in one snapshot of PET-MAD's zero-point and 300 K vibrations. The sheet is cut from the 2H crystal, as r²SCAN+rVV10 relaxes that. Its edges are the free sheet's in HSE06, each moved as spin–orbit coupling moves r²SCAN's. The code is our DFT code, but for the crystal, the spin–orbit shifts and the glass's ε∞, which are VASP's.", "check_against_measurements": {"summary": "This method failed its check, against 20 barriers for holes by photoemission on MoS₂ and WS₂ of one or more layers. A change of insulator was 1.31 eV off (root mean square), where 0.5 was allowed and predicting no change gives 1.28. The values were 1.0 eV off, and the worst, one each of TiO₂ and ZnO, 2.5 eV. Three changes of channel on silica were 0.95 eV off, against 0.57. Six conduction edges by internal photoemission were from 0.4 eV too low to 1.4 eV too high. These figures are from before hydrogen was tethered to the anions in the melt. The channel's gap, which the barrier for electrons subtracts, is unchecked, as are the density, the permittivity and the bonds.", "properties": {}}, "caveats": ["The barriers rest on the dipoles of the film's faces, which the potential and the assumed amount of hydrogen set, and the standard errors leave that out. The potential feels no long-range field, and nothing keeps a film unpolarised. So a stack's barriers are for the film's middle, between faces whose own can differ by 2 eV. An insulator that is grown on a sheet may meet it quite differently, and its screening of the sheet's gap isn't included.", "A stack has a gap if r²SCAN gives it over 0.3 eV at its one k-point. The others are averaged in, and the mean is unsound if they are the majority.", "By our own rule, a cell is partly crystallised if its cations' strongest Bragg peak is over half a perfect crystal's. Glassy ones have 0.15 to 0.4 of it, and some lie between.", "The hybrid's gaps of these glasses can miss those of real films by about 2 eV either way. Silica's is 9.9 eV against a measured 8.9 (Afanas'ev and Stesmans, 2000).", "The quick quench leaves defects in some films, such as molecules of water, or silicon with under four anions."], "this_stack": {"electron_barrier_ev": 3.117, "hole_barrier_ev": -0.55, "r2scan_gap_at_one_k_point_ev": 0.433}, "mean_of_all_stacks": {"electron_barrier_ev": 1.684, "hole_barrier_ev": 0.883, "percent_with_a_gap": 62.5}, "partly_crystallised": false, "strongest_bragg_peak_of_the_cations": 0.197, "closest_pair_across_without_hydrogen": {"atoms": "S–N", "angstrom": 3.01}, "hydrogens_on_no_anion": 0, "oxygens_with_two_or_more_hydrogens": 0, "silicons_with_under_four_anions": 5, "quench_ps": 13.8, "structure_from_learned_potential": {"lattice_angstrom": [[11.0, 0.0, 0.0], [-5.5, 9.526, 0.0], [0.0, 0.0, 27.013]], "sites_fractional": [["Mo", 0.1618, 0.6423, 0.0607], ["S", 0.8297, 0.3078, 0.0033], ["S", 0.8276, 0.3102, 0.1182], ["Mo", 0.3286, 0.9764, 0.0599], ["S", 0.9963, 0.6427, 0.0024], ["S", 0.9944, 0.6432, 0.1175], ["Mo", 0.1623, 0.1435, 0.0599], ["S", 0.8288, 0.8103, 0.0017], ["S", 0.8286, 0.81, 0.117], ["Mo", 0.3286, 0.477, 0.0602], ["S", 0.9961, 0.1454, 0.0027], ["S", 0.9959, 0.1428, 0.1178], ["Mo", 0.4945, 0.809, 0.0603], ["S", 0.1614, 0.476, 0.0035], ["S", 0.1625, 0.4768, 0.1187], ["Mo", 0.4947, 0.3096, 0.0591], ["S", 0.1623, 0.9768, 0.0021], ["S", 0.1616, 0.9763, 0.1173], ["Mo", 0.662, 0.6435, 0.0595], ["S", 0.3278, 0.3107, 0.0021], ["S", 0.3293, 0.3103, 0.1174], ["Mo", 0.8299, 0.9766, 0.0594], ["S", 0.4951, 0.6437, 0.0025], ["S", 0.496, 0.6433, 0.1178], ["Mo", 0.6615, 0.143, 0.0601], ["S", 0.3276, 0.8085, 0.0028], ["S", 0.3272, 0.8099, 0.1176], ["Mo", 0.8283, 0.4757, 0.0599], ["S", 0.4953, 0.1422, 0.002], ["S", 0.4945, 0.1448, 0.1169], ["Mo", 0.9949, 0.8097, 0.0596], ["S", 0.6617, 0.4768, 0.0019], ["S", 0.6606, 0.4754, 0.1166], ["Mo", 0.9957, 0.3102, 0.0611], ["S", 0.6606, 0.9751, 0.0028], ["S", 0.665, 0.9768, 0.1164], ["N", 0.1272, 0.6369, 0.598], ["N", 0.3165, 0.7781, 0.6716], ["N", 0.9772, 0.187, 0.8148], ["Si", 0.6081, 0.7232, 0.6712], ["N", 0.4895, 0.5375, 0.6618], ["N", 0.7482, 0.356, 0.718], ["Si", 0.8879, 0.6014, 0.3658], ["N", 0.0289, 0.3497, 0.8903], ["N", 0.4659, 0.8449, 0.2989], ["Si", 0.8134, 0.7181, 0.2714], ["Si", 0.1881, 0.8065, 0.6972], ["N", 0.0588, 0.7979, 0.6574], ["Si", 0.1185, 0.1867, 0.6001], ["N", 0.9043, 0.9804, 0.3988], ["Si", 0.591, 0.9192, 0.5782], ["Si", 0.1392, 0.9308, 0.2674], ["Si", 0.5651, 0.7668, 0.3193], ["N", 0.4866, 0.9334, 0.8869], ["N", 0.2879, 0.7748, 0.4778], ["N", 0.5738, 0.7843, 0.3828], ["N", 0.9377, 0.1656, 0.4761], ["N", 0.1987, 0.7879, 0.3591], ["Si", 0.2845, 0.5687, 0.2807], ["N", 0.7902, 0.5783, 0.3137], ["Si", 0.414, 0.7526, 0.8684], ["N", 0.9902, 0.9434, 0.4894], ["N", 0.6242, 0.4229, 0.8187], ["N", 0.2345, 0.9845, 0.4165], ["N", 0.152, 0.8555, 0.5531], ["N", 0.1062, 0.9979, 0.7829], ["Si", 0.6541, 0.4432, 0.2734], ["Si", 0.1975, 0.9061, 0.781], ["N", 0.1279, 0.7261, 0.7593], ["Si", 0.6966, 0.3681, 0.6537], ["Si", 0.6194, 0.132, 0.2365], ["N", 0.899, 0.7326, 0.5696], ["Si", 0.662, 0.9758, 0.8677], ["Si", 0.3104, 0.7249, 0.6106], ["N", 0.4963, 0.2077, 0.7683], ["N", 0.7412, 0.0784, 0.3577], ["Si", 0.5482, 0.8341, 0.785], ["N", 0.4519, 0.6326, 0.4761], ["N", 0.4507, 0.2279, 0.4196], ["N", 0.7721, 0.1523, 0.25], ["N", 0.9675, 0.3592, 0.5618], ["Si", 0.3506, 0.897, 0.3231], ["N", 0.3701, 0.7637, 0.8065], ["N", 0.2794, 0.2609, 0.8197], ["N", 0.1203, 0.2512, 0.7314], ["Si", 0.7193, 0.1899, 0.697], ["N", 0.4142, 0.0813, 0.3257], ["N", 0.7581, 0.827, 0.303], ["Si", 0.7406, 0.6368, 0.6016], ["Si", 0.1941, 0.6391, 0.7928], ["N", 0.2983, 0.3199, 0.6148], ["N", 0.4439, 0.9394, 0.3933], ["N", 0.7861, 0.3019, 0.8181], ["N", 0.4972, 0.9759, 0.2098], ["Si", 0.0449, 0.7303, 0.5965], ["Si", 0.4194, 0.1968, 0.2813], ["Si", 0.957, 0.8879, 0.6508], ["Si", 0.8581, 0.2263, 0.5998], ["Si", 0.1424, 0.1024, 0.7293], ["Si", 0.2864, 0.6138, 0.471], ["N", 0.0377, 0.0016, 0.5987], ["N", 0.7048, 0.0378, 0.4463], ["N", 0.8362, 0.1567, 0.7263], ["Si", 0.2807, 0.782, 0.414], ["N", 0.5795, 0.5972, 0.5665], ["N", 0.0747, 0.5805, 0.8487], ["N", 0.4929, 0.3687, 0.3015], ["Si", 0.1457, 0.307, 0.7895], ["N", 0.4952, 0.2047, 0.871], ["Si", 0.6669, 0.3351, 0.8625], ["N", 0.2526, 0.9697, 0.8448], ["N", 0.3042, 0.5701, 0.5918], ["N", 0.7595, 0.5071, 0.621], ["Si", 0.0823, 0.4744, 0.3776], ["Si", 0.0215, 0.8963, 0.5473], ["N", 0.0174, 0.2918, 0.3899], ["Si", 0.4036, 0.0785, 0.3879], ["Si", 0.4462, 0.2799, 0.8147], ["N", 0.4415, 0.5913, 0.3045], ["N", 0.7078, 0.7178, 0.4595], ["Si", 0.8201, 0.121, 0.3025], ["N", 0.5853, 0.7894, 0.8496], ["N", 0.0603, 0.9276, 0.3254], ["N", 0.2375, 0.6014, 0.409], ["N", 0.9906, 0.0093, 0.696], ["N", 0.1465, 0.4473, 0.3157], ["Si", 0.3116, 0.8983, 0.5261], ["Si", 0.4144, 0.5053, 0.6025], ["N", 0.3157, 0.6118, 0.9009], ["N", 0.9456, 0.4978, 0.3775], ["Si", 0.4135, 0.0292, 0.8699], ["Si", 0.8204, 0.1557, 0.7893], ["Si", 0.1697, 0.0813, 0.8383], ["Si", 0.0757, 0.1253, 0.4863], ["Si", 0.4963, 0.8831, 0.6857], ["Si", 0.1084, 0.8707, 0.3774], ["N", 0.7733, 0.7639, 0.6499], ["N", 0.5614, 0.7943, 0.7257], ["N", 0.8016, 0.0747, 0.8994], ["N", 0.5183, 0.271, 0.6626], ["Si", 0.3526, 0.3109, 0.4108], ["Si", 0.1073, 0.281, 0.3395], ["Si", 0.9656, 0.1651, 0.8789], ["N", 0.1912, 0.4769, 0.8034], ["N", 0.4121, 0.8674, 0.5709], ["N", 0.2915, 0.6494, 0.229], ["Si", 0.7541, 0.0326, 0.5053], ["N", 0.3807, 0.064, 0.5084], ["N", 0.975, 0.8222, 0.2403], ["N", 0.8054, 0.4232, 0.8997], ["Si", 0.9235, 0.4082, 0.8632], ["N", 0.2559, 0.8692, 0.2671], ["Si", 0.3191, 0.1128, 0.4635], ["Si", 0.4241, 0.4481, 0.3358], ["N", 0.5849, 0.2621, 0.248], ["Si", 0.8703, 0.1277, 0.4117], ["N", 0.109, 0.2181, 0.5397], ["N", 0.6983, 0.5811, 0.2336], ["Si", 0.671, 0.3393, 0.7717], ["N", 0.0723, 0.0896, 0.8865], ["N", 0.1576, 0.4837, 0.5043], ["N", 0.2575, 0.1095, 0.2518], ["N", 0.942, 0.7517, 0.4024], ["Si", 0.9227, 0.9609, 0.3351], ["Si", 0.6013, 0.6969, 0.5133], ["N", 0.7325, 0.0937, 0.562], ["N", 0.7599, 0.254, 0.6396], ["N", 0.5475, 0.0533, 0.7003], ["N", 0.9794, 0.1283, 0.3084], ["Si", 0.0378, 0.3125, 0.5144], ["Si", 0.1329, 0.5088, 0.5672], ["N", 0.6647, 0.0086, 0.8043], ["Si", 0.8762, 0.8398, 0.4392], ["N", 0.5691, 0.8396, 0.636], ["N", 0.6629, 0.8655, 0.5315], ["Si", 0.3688, 0.8223, 0.2413], ["N", 0.2882, 0.9623, 0.7274], ["N", 0.9857, 0.2053, 0.6338], ["N", 0.3028, 0.1884, 0.7039], ["Si", 0.4005, 0.3301, 0.665], ["Si", 0.4287, 0.1313, 0.7093], ["N", 0.2332, 0.2124, 0.4565], ["Si", 0.6072, 0.9545, 0.3959], ["Si", 0.9732, 0.1588, 0.6945], ["N", 0.4789, 0.4893, 0.3966], ["Si", 0.1784, 0.4971, 0.8698], ["Si", 0.5518, 0.6524, 0.4238], ["N", 0.2671, 0.2986, 0.3539], ["H", 0.6518, 0.5802, 0.2014], ["H", 0.2202, 0.1667, 0.2352], ["H", 0.9713, 0.7867, 0.2054], ["H", 0.5559, 0.9536, 0.1861], ["H", 0.8155, 0.4633, 0.934], ["H", 0.0713, 0.6568, 0.8691], ["H", 0.0654, 0.0394, 0.9187], ["H", 0.623, 0.7246, 0.8582]]}, "structure_after_r2scan": {"lattice_angstrom": [[11.0, 0.0, 0.0], [-5.5, 9.526, 0.0], [0.0, 0.0, 27.013]], "sites_fractional": [["Mo", 0.1561, 0.6211, 0.0612], ["S", 0.8236, 0.2871, 0.0033], ["S", 0.821, 0.2876, 0.1188], ["Mo", 0.3228, 0.9549, 0.0605], ["S", 0.9904, 0.6215, 0.0029], ["S", 0.9883, 0.6209, 0.1186], ["Mo", 0.1562, 0.122, 0.0608], ["S", 0.8229, 0.788, 0.0022], ["S", 0.8228, 0.7884, 0.1182], ["Mo", 0.3225, 0.4549, 0.0612], ["S", 0.9902, 0.1235, 0.0033], ["S", 0.9893, 0.1206, 0.1189], ["Mo", 0.4885, 0.7874, 0.0609], ["S", 0.156, 0.4545, 0.0039], ["S", 0.1562, 0.455, 0.1195], ["Mo", 0.4883, 0.288, 0.0596], ["S", 0.1558, 0.9551, 0.0027], ["S", 0.1561, 0.9546, 0.1185], ["Mo", 0.656, 0.622, 0.0605], ["S", 0.321, 0.2887, 0.0024], ["S", 0.3234, 0.2879, 0.1186], ["Mo", 0.8236, 0.9548, 0.06], ["S", 0.4887, 0.6211, 0.0031], ["S", 0.4897, 0.6216, 0.119], ["Mo", 0.6554, 0.1212, 0.0602], ["S", 0.3219, 0.7874, 0.0031], ["S", 0.3222, 0.7888, 0.1185], ["Mo", 0.8223, 0.4541, 0.0605], ["S", 0.4888, 0.1208, 0.002], ["S", 0.4889, 0.1235, 0.1174], ["Mo", 0.9891, 0.7879, 0.0605], ["S", 0.6555, 0.4556, 0.0025], ["S", 0.6546, 0.4533, 0.1177], ["Mo", 0.9894, 0.2883, 0.0615], ["S", 0.6547, 0.953, 0.0028], ["S", 0.6583, 0.955, 0.1172], ["N", 0.1259, 0.6394, 0.5986], ["N", 0.3176, 0.783, 0.6713], ["N", 0.9795, 0.1938, 0.815], ["Si", 0.6093, 0.7289, 0.6707], ["N", 0.4883, 0.5421, 0.6618], ["N", 0.7495, 0.3617, 0.7178], ["Si", 0.8887, 0.6038, 0.3657], ["N", 0.0314, 0.3555, 0.8911], ["N", 0.467, 0.8477, 0.2985], ["Si", 0.8156, 0.7221, 0.2711], ["Si", 0.189, 0.8123, 0.6962], ["N", 0.0599, 0.8037, 0.6567], ["Si", 0.1188, 0.191, 0.6001], ["N", 0.906, 0.9838, 0.3982], ["Si", 0.5905, 0.9235, 0.5776], ["Si", 0.1411, 0.935, 0.2675], ["Si", 0.568, 0.7703, 0.3187], ["N", 0.4894, 0.9393, 0.8878], ["N", 0.2911, 0.7802, 0.4767], ["N", 0.5747, 0.7878, 0.3821], ["N", 0.938, 0.1697, 0.4753], ["N", 0.2, 0.7925, 0.3588], ["Si", 0.2856, 0.5735, 0.2807], ["N", 0.7917, 0.5813, 0.3128], ["Si", 0.4172, 0.7584, 0.8686], ["N", 0.9907, 0.9483, 0.489], ["N", 0.6272, 0.4297, 0.8185], ["N", 0.2361, 0.993, 0.4156], ["N", 0.1497, 0.8556, 0.5517], ["N", 0.1078, 0.0052, 0.7829], ["Si", 0.6551, 0.4478, 0.2728], ["Si", 0.1974, 0.9127, 0.7799], ["N", 0.1303, 0.7326, 0.759], ["Si", 0.6973, 0.3733, 0.6533], ["Si", 0.6207, 0.1358, 0.2369], ["N", 0.8982, 0.7377, 0.5695], ["Si", 0.6646, 0.9817, 0.8681], ["Si", 0.3093, 0.729, 0.6102], ["N", 0.4984, 0.2126, 0.7688], ["N", 0.7426, 0.081, 0.3568], ["Si", 0.5501, 0.8429, 0.7846], ["N", 0.4523, 0.6354, 0.4757], ["N", 0.4523, 0.2332, 0.4199], ["N", 0.774, 0.1562, 0.2494], ["N", 0.9672, 0.3637, 0.5614], ["Si", 0.3546, 0.9034, 0.3238], ["N", 0.3721, 0.7699, 0.8069], ["N", 0.2819, 0.2673, 0.8199], ["N", 0.1195, 0.2571, 0.7313], ["Si", 0.7192, 0.194, 0.697], ["N", 0.4173, 0.0882, 0.3255], ["N", 0.7596, 0.8294, 0.3026], ["Si", 0.7406, 0.6409, 0.6015], ["Si", 0.196, 0.6467, 0.7931], ["N", 0.299, 0.3245, 0.6147], ["N", 0.4441, 0.9433, 0.3915], ["N", 0.79, 0.3083, 0.8188], ["N", 0.5042, 0.9769, 0.2093], ["Si", 0.0431, 0.7326, 0.596], ["Si", 0.4204, 0.2017, 0.281], ["Si", 0.958, 0.8927, 0.6503], ["Si", 0.8577, 0.2308, 0.5994], ["Si", 0.1436, 0.1094, 0.729], ["Si", 0.287, 0.6173, 0.4706], ["N", 0.0382, 0.0062, 0.5983], ["N", 0.7052, 0.0404, 0.4455], ["N", 0.8367, 0.1619, 0.7265], ["Si", 0.2825, 0.7834, 0.413], ["N", 0.5798, 0.6017, 0.5669], ["N", 0.0772, 0.5879, 0.8497], ["N", 0.4941, 0.3742, 0.3003], ["Si", 0.1478, 0.314, 0.7891], ["N", 0.4981, 0.212, 0.8718], ["Si", 0.6696, 0.3413, 0.8621], ["N", 0.2583, 0.9789, 0.8437], ["N", 0.3036, 0.5741, 0.5914], ["N", 0.7642, 0.5142, 0.6214], ["Si", 0.0822, 0.4759, 0.3771], ["Si", 0.022, 0.9003, 0.547], ["N", 0.0182, 0.2938, 0.3891], ["Si", 0.4057, 0.085, 0.3878], ["Si", 0.4486, 0.2862, 0.8149], ["N", 0.4429, 0.5952, 0.3034], ["N", 0.7087, 0.7225, 0.4592], ["Si", 0.8237, 0.1278, 0.3021], ["N", 0.5887, 0.7958, 0.8498], ["N", 0.0617, 0.9308, 0.3251], ["N", 0.2367, 0.6033, 0.4086], ["N", 0.9928, 0.0159, 0.6954], ["N", 0.148, 0.4508, 0.3152], ["Si", 0.3109, 0.9019, 0.5255], ["Si", 0.4146, 0.5101, 0.602], ["N", 0.3189, 0.6176, 0.9014], ["N", 0.9451, 0.4985, 0.3762], ["Si", 0.4175, 0.0362, 0.8699], ["Si", 0.8228, 0.1627, 0.7893], ["Si", 0.1732, 0.0881, 0.838], ["Si", 0.0764, 0.1302, 0.486], ["Si", 0.4967, 0.8882, 0.6854], ["Si", 0.1102, 0.8751, 0.3776], ["N", 0.7739, 0.7678, 0.6502], ["N", 0.5633, 0.8005, 0.7258], ["N", 0.8049, 0.0793, 0.8999], ["N", 0.5192, 0.2775, 0.6633], ["Si", 0.3542, 0.316, 0.4107], ["Si", 0.1091, 0.2842, 0.3389], ["Si", 0.9685, 0.1713, 0.8788], ["N", 0.192, 0.4834, 0.8039], ["N", 0.4116, 0.871, 0.5706], ["N", 0.2941, 0.654, 0.2284], ["Si", 0.7544, 0.0364, 0.5047], ["N", 0.3791, 0.0683, 0.5088], ["N", 0.977, 0.8253, 0.2398], ["N", 0.8075, 0.4278, 0.9001], ["Si", 0.9261, 0.4141, 0.8635], ["N", 0.2602, 0.8761, 0.2668], ["Si", 0.3196, 0.1183, 0.4635], ["Si", 0.4252, 0.4527, 0.3354], ["N", 0.5855, 0.2659, 0.247], ["Si", 0.8715, 0.1297, 0.4111], ["N", 0.1075, 0.2217, 0.5397], ["N", 0.6999, 0.5861, 0.2327], ["Si", 0.6719, 0.345, 0.7713], ["N", 0.0762, 0.0962, 0.8867], ["N", 0.157, 0.4882, 0.504], ["N", 0.2586, 0.1136, 0.251], ["N", 0.9429, 0.7544, 0.4021], ["Si", 0.9239, 0.9639, 0.3347], ["Si", 0.6015, 0.7002, 0.513], ["N", 0.734, 0.0976, 0.5617], ["N", 0.7591, 0.258, 0.6395], ["N", 0.5473, 0.0578, 0.701], ["N", 0.9813, 0.1318, 0.3076], ["Si", 0.0373, 0.3166, 0.5142], ["Si", 0.1324, 0.513, 0.5668], ["N", 0.667, 0.0166, 0.805], ["Si", 0.8777, 0.8439, 0.4389], ["N", 0.5723, 0.8472, 0.6361], ["N", 0.6615, 0.8689, 0.5309], ["Si", 0.3709, 0.8263, 0.2417], ["N", 0.2875, 0.9693, 0.7262], ["N", 0.9854, 0.2104, 0.6334], ["N", 0.3073, 0.2006, 0.7063], ["Si", 0.4014, 0.3371, 0.6652], ["Si", 0.4302, 0.1391, 0.7094], ["N", 0.2346, 0.2196, 0.4565], ["Si", 0.6079, 0.9583, 0.395], ["Si", 0.9734, 0.1644, 0.6939], ["N", 0.48, 0.494, 0.3959], ["Si", 0.1805, 0.5039, 0.8703], ["Si", 0.5532, 0.6566, 0.4235], ["N", 0.2692, 0.3028, 0.3534], ["H", 0.6476, 0.5876, 0.2024], ["H", 0.2185, 0.172, 0.2373], ["H", 0.9742, 0.7858, 0.2055], ["H", 0.5727, 0.9486, 0.1949], ["H", 0.8185, 0.4788, 0.9322], ["H", 0.0739, 0.6637, 0.8705], ["H", 0.0603, 0.037, 0.9174], ["H", 0.6279, 0.7319, 0.8576]]}, "definitions": "The barrier for holes is the channel's valence edge less the insulator's, and that for electrons is the insulator's conduction edge less the channel's. By our own rule, the glass's valence edge passes over one filled level for every 20 anions, which in oxides usually puts it 0.2 to 0.7 eV under the highest, and with nitrogen can put it further. Its conduction edge passes over up to as many empty levels that are spread over fewer than ten atoms.", "run_times": ["r²SCAN and HSE06 on the channel in our DFT code, 2 runs (3 to 12 atoms): 8 to 30 s each on 16 vCPUs (AMD EPYC, Intel Xeon).", "melt, quench and vibrations of the glass with PET-MAD, 6 runs (133 atoms): 1,193 to 2,616 s each on 4 vCPUs (AMD EPYC, Intel Xeon).", "r²SCAN relaxation of the glass in our DFT code, 4 runs (133 atoms): 79 to 290 s each on 16 vCPUs (AMD EPYC, Intel Xeon).", "levels of the glass in our DFT code, once with HSE06 and twice with dielectric-dependent PBE0, 4 runs (133 atoms): 159 to 554 s each on 16 vCPUs (AMD EPYC).", "r²SCAN relaxation of the glass in our DFT code, with no result, 2 runs: 426 to 489 s each on 16 vCPUs (AMD EPYC, Intel Xeon).", "melt and quench of the film with PET-MAD, 16 runs (160 atoms): 2,621 to 3,256 s each on 4 vCPUs (AMD EPYC).", "relaxation of the sheet on the film with PET-MAD and D3, 16 runs (196 atoms): 374 to 828 s each on 4 vCPUs (AMD EPYC, Intel Xeon).", "r²SCAN+rVV10 relaxation of the stack in our DFT code, 16 runs (196 atoms): 67 to 146 s each on 16 vCPUs (AMD EPYC)."]}